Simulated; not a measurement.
{"step": "CH3N* → CH2N* + H*", "face": "η₂-CuAl(001)", "about": "Part of a network of reactions for the thermal atomic layer deposition of CuAl on itself. The slab was cut from the crystal at rev-vdW-DF2's lattice (a = 12.064, b = 4.085, c = 6.914 Å), and is 11.3 Å thick, with its lowest 70% of atoms held and Al and Cu outermost. That cell is monoclinic, with β = 124.9°. In rev-vdW-DF2 it had the lowest surface energy of 43 endings of 6 low-index faces that aren't polar, each in its smallest cell, at chemical potentials midway between those of the film's equilibria with its two neighbouring solids. In rev-vdW-DF2's tests of this slab with Cl, CO and an adatom, a finer k-mesh than the energies' moved an energy of adsorption by up to 0.02 eV (1.6%), a wider cell (where the site was the same) by 0.01 eV (1.1%), and more held layers by 0.05 eV (3.6%), where the percentages are of those energies' mean size. The film is taken to be this form of the crystal, though it may grow in another, or be amorphous.", "method": "Plane-wave PAW DFT in our DFT code. rev-vdW-DF2 made the structures and vibrations, from starts that learned potentials proposed, and r²SCAN+rVV10, optB88-vdW and RPBE are single points on those structures. optB88-vdW is close kin to rev-vdW-DF2, so their agreement shows little, and RPBE has no dispersion, so it binds large fragments too weakly. A star marks what is adsorbed. Each fragment is alone in its cell on a clean face, where a film that grows is crowded and rough. Energies are electronic, with no zero-point energy unless they say so. The slab is Al60Cu55, with its lowest 80 atoms held, in a cell of 1.23 nm² by 27.5 Å, with a dipole correction. Its k-mesh is 2×2 shifted for structures and 3×3 shifted for energies, which are extrapolated from a Gaussian smearing of 0.2 eV. Each energy had a search for lower electronic states. rev-vdW-DF2's also tested for a magnet, and the other methods have spin only where it found one. Wavenumbers are with the slab held still, so by the reduced mass the stretch of a bond to one of its atoms is too low, by up to about half where that atom is much the lighter. Reactants and products are each at their lowest found, and apart, from runs that aren't among those timed here. Atoms count as bonded within 1.22 times the sum of their covalent radii plus 0.1 Å, and hollows of different stacking aren't told apart.", "search": "The learned potential PET-MAD began 18 scans and 40 guesses with the bonds half made, and refined the lowest, which it also tried at 24 other places. Another learned potential climbed from 32 copies of the lowest tops. DFT tried 2 of the lowest paths, and a lower one may exist. Moves between sites and conformers are taken to be faster than the step. One calculator jumped between all these structures, which is the likely cause of any warning on its trajectory's energy.", "known_errors": ["Against 15 barriers of small molecules on Ru, Rh, Ir and NiAl, derived from measurements (three are those of functionals that match molecular beams, one of them RPBE), the mean absolute error was 0.41 eV (46% of the mean size) in rev-vdW-DF2, 0.50 (55%) in r²SCAN+rVV10, 0.35 (39%) in optB88-vdW and 0.16 (18%) in RPBE. On average rev-vdW-DF2 put the 7 from the gas 0.56 eV (77%) too low, the 5 splittings on the surface 0.29 eV (31%) too low and the 3 recombinations 0.28 eV (22%) too high. In rev-vdW-DF2, 29 differences between them of over 0.2 eV (0.87 on average) were 58% off, and 86% had the right sign. So rev-vdW-DF2 missed our pass mark (0.2 eV and 25%, with differences under 50% off and 85% right in sign). RPBE met it. Trends between faces are barely tested. No measured case had a halogen, a precursor or a large ligand, or was on Mo or a silicide.", "A random 162 steps were searched again on PET-MAD alone, about three times as hard and from another seed. In rev-vdW-DF2 its top was over 0.1 eV lower (about 14% of a typical barrier) in 24, and that much higher in 11. Only 10 of the lower ones were converged saddles that lead to the products, and those were at most 0.5 eV lower.", "As a test of the program alone, VASP made r²SCAN+rVV10 single points on the same structures for 1099 steps of smaller fragments without spin. Its barriers differed from our DFT code's by a mean 0.004 eV (0.6% of their mean size), and by at most 0.03."], "outcome": "The top is a saddle that was converged on DFT's forces, with a negative curvature along its mode. DFT relaxations from its two sides gave the structures before and after it. Those could stop at 0.05 eV/Å, so either may be a shelf and no true minimum.", "top_above_the_reactants_eV": {"rev-vdW-DF2": 0.37, "r²SCAN+rVV10": 0.38, "optB88-vdW": 0.36, "RPBE": 0.45, "range": "0.09 eV, 23% of their mean size (0.02 eV without RPBE)"}, "reaction_energy_eV": {"rev-vdW-DF2": 0.23, "r²SCAN+rVV10": 0.25, "optB88-vdW": 0.18, "RPBE": 0.18, "range": "0.07 eV, 33% of their mean size (0.07 eV without RPBE)", "signs": "agree"}, "rates": {"about": "By transition-state theory, at kT/h over the highest in free energy of the top and the two sides, with no tunnelling, diffusion or count of equivalent paths. Where two fragments meet, a constant is per site, and is to be multiplied by both coverages. The adsorbate's atoms vibrate harmonically on a rigid slab, with imaginary modes and those under 50 cm⁻¹ raised to that, which understates the entropy of what is loosely bound.", "°C": [200, 300, 400], "forward": {"rev-vdW-DF2_zero_point_change_to_the_top_eV": -0.13, "rev-vdW-DF2_prefactor_over_the_top_at_300_°C_per_s": "1.6e+12", "log10_rate_constant_per_s": {"rev-vdW-DF2": [9.6, 10.1, 10.4], "r²SCAN+rVV10": [9.5, 10.0, 10.4], "optB88-vdW": [9.7, 10.2, 10.5], "RPBE": [8.8, 9.4, 9.9], "range": [0.9, 0.8, 0.6], "range_without_RPBE": [0.2, 0.2, 0.1]}}, "backward": {"rev-vdW-DF2_zero_point_change_to_the_top_eV": -0.01, "rev-vdW-DF2_prefactor_over_the_top_at_300_°C_per_s": "1.7e+12", "log10_rate_constant_per_s": {"rev-vdW-DF2": [10.8, 11.1, 11.2], "r²SCAN+rVV10": [10.9, 11.1, 11.3], "optB88-vdW": [10.5, 10.8, 11.0], "RPBE": [9.5, 10.0, 10.3], "range": [1.4, 1.1, 1.0], "range_without_RPBE": [0.4, 0.3, 0.3]}}}, "in_rev-vdW-DF2": {"apart": {"CH3N*": "N to 2 Al", "CH2N*": "N to 2 Al", "H*": "H to 1 Al"}, "along_the_path": {"before": {"eV_against_the_top_on_the_structures_mesh": -0.36, "parting_C1–H3_Å": 1.12, "bonded": "N to 2 Al"}, "top": {"eV_against_the_top_on_the_structures_mesh": 0.0, "parting_C1–H3_Å": 1.73, "bonded": "H to 1 Al; N to 2 Al"}, "after": {"eV_against_the_top_on_the_structures_mesh": -0.15, "parting_C1–H3_Å": 2.98, "bonded": "H to 1 Al; N to 2 Al"}}, "at_the_top": {"bonds_to_the_slab_Å": {"H3–Al(s)": [1.69], "N5–Al(s)": [1.95, 1.98]}, "own_bonds_Å": {"C1–H2": 1.1, "C1–H4": 1.1, "C1–N5": 1.32}, "bader_charge_e": -1.62, "bader_charges_e": {"C1": 0.56, "H2": 0.04, "H3": -0.54, "H4": 0.03, "N5": -1.7}, "work_function_eV": {"clean": 4.09, "with_it": 4.01}, "largest_move_of_a_slab_atom_Å": 0.54, "wavenumbers_cm-1": "457i 190 216 357 422 442 523 857 965 1157 1296 1453 1528 2940 3020", "structure_Å": "C1 0.00 0.00 2.40; H2 0.95 0.32 2.85; H3 0.89 -1.32 1.73; H4 -0.62 -0.67 3.01; N5 -0.53 0.70 1.41; Al(s) 1.07 -2.03 0.21; Al(s) 0.68 1.54 0.13; Al(s) -2.07 0.17 0.30"}}, "run_times": ["a search for a fragment's poses with the learned potential PET-MAD (120 atoms): 333 s on 16 vCPUs (Intel Xeon).", "a search for a step's saddles with the learned potential PET-MAD (120 atoms): 2,418 s on 16 vCPUs (Intel Xeon).", "rev-vdW-DF2 search for a saddle and its ends in our DFT code, with the learned potential PET-MAD choosing the steps (120 atoms): 1,492 s on 16 vCPUs (Intel Xeon).", "rev-vdW-DF2 relaxation of a slab in our DFT code (115 atoms): 109 s on 16 vCPUs (Intel Xeon).", "rev-vdW-DF2 single point on a slab in our DFT code, with a search for lower electronic states, 3 runs (115 to 120 atoms): 61 to 696 s each on 16 vCPUs (Intel Xeon).", "r²SCAN+rVV10 single point on a slab in our DFT code, with a search for lower electronic states, 2 runs (115 to 120 atoms): 171 to 335 s each on 16 vCPUs (AMD EPYC, Intel Xeon).", "optB88-vdW single point on a slab in our DFT code, with a search for lower electronic states, 2 runs (115 to 120 atoms): 60 to 266 s each on 16 vCPUs (AMD EPYC, Intel Xeon).", "RPBE single point on a slab in our DFT code, with a search for lower electronic states, 2 runs (115 to 120 atoms): 43 to 214 s each on 16 vCPUs (AMD EPYC, Intel Xeon).", "searches for saddles and their ends with a learned potential, and not DFT (120 atoms): 22 s on one shared H100.", "rev-vdW-DF2 force constants of an adsorbate by finite differences in our DFT code (120 atoms): 873 s on 16 vCPUs (Intel Xeon)."]}